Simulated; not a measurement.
{"formula": "KCaP3O9", "space_group": "P-6c2", "property": "barrier to an ion's migration", "of": {"ion": "K", "charge": 1, "mechanism": "interstitial", "path": "the easiest that leads in all three directions"}, "method": {"name": "r²SCAN in a supercell, on paths from nudged elastic bands in the learned potential PET-MAD", "program": "The DFT code, with UPET 0.3.1 and ASE 3.30 for the paths", "known_error": "For insulators' own interstitials we have compared only four barriers with measurements, and plain r²SCAN was 0.2 to 0.4 eV too low for F in three fluorites, and 0.06 for Ag in AgBr; the highest of those barriers is about 1.0 eV."}, "notes": ["The barrier is the least energy, above the lowest form of one isolated interstitial, at which the hops that were found join into one network in three directions. The energy to make the interstitial, its binding to other defects, and zero-point motion are left out.", "The supercell has 84 atoms and repeats every 10.4 Å, with the crystal's lattice held. The interstitial is made by adding K⁺, against a uniform background charge, so no polaron goes with it.", "The potential's own figures, the hops' lengths, the neighbours at the saddle and the size corrections come from structures that the learned potential PET-MAD relaxed and DFT didn't. The potential was trained on r²SCAN, and has no notion of charge.", "Each energy has its own size correction, for the strain between the defect and its periodic copies, which the potential finds in a cell of 252 atoms.", "The search follows a limited number of forms and hops, and can miss a lower path.", "Fixed settings of the search for hops, unless a run says otherwise: BFGS relaxes the defect's forms to 0.015 eV/Å or for 150 steps, whichever comes first. Each hop is first relaxed halfway along, in up to 5 of the roomiest ways past the atoms in between. Only hops that may bear on a barrier, and a few more, get a band, by one of those ways. Another way gets one only if its middle lies below that band's top, so a lower way can be missed. A band starts with 5 to 9 images between its ends, and has springs of 1 eV/Å² and the improved tangent. FIRE moves it to 0.3 eV/Å or for 25 steps, and then, with its top image climbing and looser limits for the others, to 0.04 eV/Å or for 80 steps. A band that passes a resting place is split there. A top image that hasn't settled is then moved on its own, by BFGS. A hop is given up if its ends relax to other places, if over 0.12 eV/Å is left on its top image, or if an atom jumps over 2.2 Å between images. In a larger cell BFGS relaxes each form and saddle to 0.01 eV/Å or for 110 steps, with a saddle kept from moving along its unstable mode, or along its band if none is found. It counts as lost there if its fastest atom's distance to one of its 4 nearest neighbours changes by over 0.3 Å. Any band still running 120 minutes into the search is stopped, and so is any relaxation at 180 minutes.", "Fixed settings of the denser bands in PET-MAD: up to 12 hops that still have no saddle, and may decide the easiest path or the barrier that was asked for, get such bands from two starts, and keep the lower. Those have 7 to 35 images between their ends, whatever number the run has set, and springs of 5 eV/Å². FIRE moves them whole for up to 250 steps, and only then do their top images climb, by BFGS. They are given up 220 minutes into the search, and in this potential the search's other two limits on time are 180 minutes longer than usual.", "Fixed settings of DFT's correction of a hop: it takes up to 10 quasi-Newton steps, which start from the potential's force constants and move no atom over 0.2 Å. They end once the next is predicted to change the energy by under 0.02 eV, or 0.06 after the last that is allowed, and that change is added. A saddle whose first forces reach 0.15 eV/Å (rms) is also tested by a step off it, if any step is left.", "The remaining notes are on the crystal's structure and ground state.", "The gap in r²SCAN is typically 20 to 30% too narrow, by our tests."], "values": {"barrier_in_all_three_directions_eV": 1.44, "hops_calculated_in_DFT": [{"between": "form A and form B", "atoms_move_by_Å": [5.34, 1.52], "saddle_above_the_lowest_form_eV": 1.44}, {"between": "form A and form B", "atoms_move_by_Å": [4.21, 1.6], "saddle_above_the_lowest_form_eV": 1.58}], "neighbours_of_the_ion_that_moves_farthest": {"at_the_limiting_saddle": "5 O at 2.48 to 2.72 Å, 1 more O at 3.07 Å and 3 P at 3.10 to 3.46 Å", "nearest_other_atom_there": "K at 2.89 Å", "nearest_O_there_had_they_not_moved": "2.13 to 2.96 Å"}, "size_correction_in_the_barrier_eV": -0.12, "by_the_learned_potential_alone": {"barrier_in_all_three_directions_eV": 1.45, "energies_along_the_limiting_hop_without_size_correction_eV": [0.0, 0.12, 0.43, 1.02, 1.33, 1.57, 1.41, 1.16, 1.17, 1.12, 1.1], "limiting_hop_bows_by_Å": 1.7}}, "structure": {"cell": {"a": 6.813, "c": 10.429}, "sites": [["K", "2a", 0, 0, 0], ["Ca", "2c", "1/3", "2/3", 0], ["P", "6k", 0.4352, 0.0641, 0.25], ["O", "6k", 0.4402, 0.3016, 0.25], ["O", "12l", 0.0541, 0.3845, 0.1275]], "relaxed_in": "r²SCAN", "starting_structure": "a measured one from the Crystallography Open Database"}, "ground_state": {"method": "r²SCAN", "program": "dft", "energy_above_hull_meV_per_atom": 1, "magnetic_order": "none"}, "notes_on_the_results": {"notes": ["As the potential relaxes it, without DFT, the interstitial can rest in several forms. Form A is at (0.67, 0.33, 0.00), with 6 O at 2.67 Å, 5 more O at 3.24 Å and 6 P at 3.25 Å. Form B, which is 1.02 eV higher, is a pair of K atoms 3.13 Å apart, in place of one on a site of K.", "For the lowest interstitial, the limiting saddle and the other saddle, DFT's energy is that of a structure which the potential relaxed and DFT didn't, since DFT's forces on it were already small.", "On the potential's interstitial and saddle, r²SCAN found forces of 0.04 eV/Å (rms), for which the change from relaxing, under 0.02 eV, was only estimated.", "Of 6 candidate hops, the potential has a finished band for 5. The search dropped 1 of the 6 beforehand, for lying over about 5 eV halfway or for sliding to another resting place. With no correction for the cell's size, it has the limiting hop's top at 1.57 eV. The lowest hops that this calculation left to the potential are one from form B to form B, in which 3 atoms move together, by 2.01, 1.52 and 1.52 Å, with its top at 1.12 eV; one from form A to form A, in which 2 atoms move together, by 3.93 and 3.93 Å, at 1.19 eV.", "The easiest path, which crosses the crystal in the ab plane, takes 1.09 eV, by a calculation that rests partly on structures which only the potential relaxed.", "In the supercell the potential has 1.19 eV for the saddle that limits its own easiest path, and on the same structures, with no atom moved, a second potential, PET-OMat, has 1.21 eV."]}, "run_times": {"this_property": ["The learned potential PET-MAD, relaxations and nudged elastic bands for an interstitial's hops, then single points of the smaller cell in PET-OMat (85 atoms, at least 5 paths, minima and saddles relaxed again with 253 atoms): 19 min on 16 vCPUs (Intel Xeon).", "The learned potential PET-MAD, finite-difference Hessian to precondition DFT's steps, 3 runs (85 atoms): 66 s to 1.7 min each on 4 vCPUs, summing to 3.9 min.", "r²SCAN single point, 3 runs (85 atoms, 1 k-point, charged cell): 14 to 26 s each on 4 vCPUs, summing to 65 s.", "Together these used 5.4 vCPU-hours."]}}